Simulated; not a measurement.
{"formula": "Tl3FeF6", "space_group": "P2_1/c", "property": "band gap", "method": {"name": "HSE06, without phonons or spin–orbit coupling, but for the values that name the coupling", "program": "dft", "known_error": "In our tests on 44 magnetic insulators of 3d metals, HSE06 missed the measured gap, mostly an edge of absorption, by 0.7 eV on average, and was usually too wide."}, "notes": ["Whether the gap is direct is judged in the zone of the magnetic cell, which is twice as large as the crystal's primitive cell and folds its bands.", "Excitations within a partly filled d shell can absorb light far below this gap.", "That is with the moments along c, and is only an estimate, since a magnet's band edges may be other states in the two methods.", "The remaining notes are on the crystal's structure and ground state.", "r²SCAN+U can choose the wrong magnetic order, or give one to a crystal that really has none."], "values": {"band_gap_eV": 4.0, "gap_type": "direct", "least_direct_gap_eV": 4.0, "band_gap_with_spin_orbit_eV": 3.96, "sizes_of_the_largest_moments_within_atomic_spheres_μB": {"Fe": 4.12}}, "structure": {"cell": {"a": 6.825, "b": 5.936, "c": 11.443, "beta": 128.75}, "sites": [["Tl", "2a", 0, 0, 0], ["Tl", "4e", 0.252, 0.0127, 0.7575], ["Fe", "2d", 0.5, 0, 0.5], ["F", "4e", 0.2018, 0.549, 0.7934], ["F", "4e", 0.352, 0.6768, 0.0703], ["F", "4e", 0.3583, 0.2215, 0.0097]], "relaxed_in": "r²SCAN+U (U = 2.5 eV on Fe)", "starting_structure": "a calculated one from the Alexandria database"}, "ground_state": {"method": "r²SCAN+U", "program": "dft", "energy_above_hull_meV_per_atom": 0, "band_gap_eV": 3.15, "band_gap_with_spin_orbit_eV": 3.12, "magnetic_order": "antiferromagnetic"}, "notes_on_the_results": {"notes": ["The gap with spin–orbit coupling is HSE06's, less the 0.04 eV that the coupling takes from the gap in r²SCAN+U on this structure."]}, "run_times": {"this_property": ["HSE06 single point with band energies (40 atoms, 8 k-points, bands at 6 k-points, spin-polarised): 2.0 min on 32 vCPUs (Intel Xeon)."]}}